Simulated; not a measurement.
{"formula": "LiSr2YTe4", "space_group": "P2/m", "property": "Bader charges", "method": {"name": "r²SCAN+rVV10, with Bader's analysis of the density", "program": "our DFT code", "known_error": "In our tests on over 100 crystals, our DFT code's and VASP's mean charges of an element differed by 0.01 e in the median, and by about 0.3 e at most, in perchlorates, where our DFT code's match a calculation with all the electrons."}, "notes": ["A Bader charge is not an oxidation state: in a salt it's usually smaller, and in an alloy it also counts how the atoms share the space.", "Our own script averages the atoms' charges, and gives any maximum of the density on a bond between two like atoms of a non-metal or metalloid to those atoms.", "The values leave out spin–orbit coupling.", "The remaining notes are on the crystal's structure and ground state.", "Without spin–orbit coupling, a narrow gap in r²SCAN+rVV10 of a compound of Sb, Te, Hg or Tl can be too wide as well as too narrow.", "With spin–orbit coupling a gap in r²SCAN+rVV10 is usually too narrow, so it needn't be nearer the real one than the gap without."], "structure": {"cell": {"a": 7.812, "b": 4.53, "c": 7.806, "beta": 108.91}, "sites": [["Li", "1a", 0, 0, 0], ["Sr", "1e", 0.5, 0.5, 0], ["Sr", "1g", 0.5, 0, 0.5], ["Y", "1f", 0, 0.5, 0.5], ["Te", "2m", 0.227, 0, 0.7438], ["Te", "2n", 0.2282, 0.5, 0.2461]], "relaxed_in": "r²SCAN+rVV10", "starting_structure": "a calculated one from the Alexandria database"}, "values": {"mean_charges_e": {"Li": 0.91, "Sr": 1.46, "Y": 1.89, "Te": -1.43}, "mean_basin_volumes_Å3": {"Li": 4.5, "Sr": 20.1, "Y": 16.7, "Te": 50.0}}, "ground_state": {"method": "r²SCAN+rVV10", "program": "our DFT code", "energy_above_hull_meV_per_atom": 47, "magnetic_order": "none"}, "run_times": {"this_property": ["Our DFT code, r²SCAN+rVV10 single point with Bader charges (8 atoms, 128 k-points): 34 s on 4 vCPUs (Intel Xeon)."]}}